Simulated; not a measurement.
{"formula": "Cs3K2IrO6", "space_group": "C2/m", "property": "electric field gradients and quadrupole couplings", "method": {"name": "r²SCAN", "program": "dft", "known_error": "These runs use the DFT code's usual PAW data, as the ground state did."}, "notes": ["The gradients are for atoms at rest. Vzz is the tensor's principal value of largest size. A coupling is the size of eQVzz/h, for the isotope's tabulated quadrupole moment Q (Stone, IAEA, INDC(NDS)-0833, 2021). A site's number counts its element's sites in the structure's order.", "Spin–orbit coupling is left out, which can move the gradients at and beside Ir. In our tests it moved some heavy elements' by next to nothing, and Bi's in Bi₂Se₃ by over half.", "The gradients are those of the magnetic state, whose order, uneven filling of the orbitals or slight distortion can give a site a gradient or an asymmetry that the structure's symmetry forbids. Where it makes a site's atoms differ, the largest is given. An NQR line leaves out the hyperfine field of that order, which would split it.", "The gradient at Ir depends on how its open d shell is filled, which spin–orbit coupling, left out here, can change. In our tests on four salts of Fe with nearly degenerate d orbitals, the splittings were mostly 1.6 to 3 times too large.", "The remaining notes are on the crystal's structure and ground state.", "Without a U, r²SCAN can turn an insulating oxide or halide with moments into a metal.", "The magnetic orders were compared without spin–orbit coupling, which is strong on Ir, and can change which is lowest.", "r²SCAN can give a metal moments that are too large, or that the real one lacks, and can choose the wrong order."], "caution": "The crystal's structure or ground state is in some doubt; see the notes after the results.", "structure": {"cell": {"a": 6.543, "b": 11.291, "c": 6.698, "beta": 109.01}, "sites": [["Cs", "2a", 0, 0, 0], ["Cs", "4g", 0, 0.3295, 0], ["K", "4h", 0, 0.1662, 0.5], ["Ir", "2d", 0, 0.5, 0.5], ["O", "4i", 0.3188, 0, 0.6804], ["O", "8j", 0.1803, 0.3798, 0.6715]], "relaxed_in": "r²SCAN", "starting_structure": "a calculated one from the Alexandria database"}, "values": {"sites": {"Cs1": {"Vzz_1e21_V_per_m2": -24.0, "asymmetry": 0.24, "isotope": "133Cs", "quadrupole_coupling_size_MHz": 1.99, "highest_NQR_line_MHz": 0.425}, "Cs2": {"Vzz_1e21_V_per_m2": -17.0, "asymmetry": 0.42, "isotope": "133Cs", "quadrupole_coupling_size_MHz": 1.41, "highest_NQR_line_MHz": 0.297}, "K": {"Vzz_1e21_V_per_m2": 4.09, "asymmetry": 0.19, "isotope": "39K", "quadrupole_coupling_size_MHz": 5.97, "highest_NQR_line_MHz": 3.0}, "Ir": {"Vzz_1e21_V_per_m2": -10.8, "asymmetry": 0.46, "Vzz_axis": "towards a neighbouring O", "isotope": "191Ir", "quadrupole_coupling_size_MHz": 213, "highest_NQR_line_MHz": 110}, "O1": {"Vzz_1e21_V_per_m2": 8.15, "asymmetry": 0.1, "isotope": "17O", "quadrupole_coupling_size_MHz": 5.04, "highest_NQR_line_MHz": 1.51}, "O2": {"Vzz_1e21_V_per_m2": 6.49, "asymmetry": 0.63, "isotope": "17O", "quadrupole_coupling_size_MHz": 4.02, "highest_NQR_line_MHz": 1.13}}}, "ground_state": {"method": "r²SCAN", "program": "dft", "energy_above_hull_meV_per_atom": 18, "magnetic_order": "ferromagnetic", "kind_of_order_is_decided_in_this_method": false}, "notes_on_the_results": {"notes": ["By Löwdin's projections in the DFT code, Ir's d orbitals hold 6.47 electrons, and dxy + dx²−y² − (dxz + dyz)/2 − dz² is −0.17, with z along the axis of Vzz. These counts move charge from anions to cations, so they compare only between sites with like neighbours, and to about 0.03 electron. A positive imbalance makes Vzz more positive, but uneven p orbitals, which aren't counted, often outweigh it.", "The gradient at Ir is less sure than the known error says.", "At Cs1, Cs2, K, O1 and O2, a coarser mesh of k-points may change the gradient by up to a quarter, or by 0.04 × 10²¹ V/m² where it is small.", "The remaining notes are on the crystal's structure and ground state.", "The magnetic order is undecided, since the lowest states are too close to rank with confidence."]}, "run_times": {"this_property": ["r²SCAN single point with electric field gradients (12 atoms, 768 k-points, spin-polarised): 58 s on 16 vCPUs (Intel Xeon).", "r²SCAN single point with electric field gradients on a coarser k-mesh as a check (12 atoms, 448 k-points, spin-polarised): 88 s on 16 vCPUs (Intel Xeon).", "r²SCAN single point (12 atoms, 8×8×8 k-mesh, spin-polarised): 1.8 min on 16 vCPUs (Intel Xeon).", "Together these used 68 vCPU-minutes."]}}